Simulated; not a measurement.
{"formula": "Gd3RuO7", "space_group": "Cmc2_1", "property": "vacancy", "of": {"defect": "Gd vacancy", "charge": 0}, "method": {"name": "r²SCAN supercell, relaxed in a fixed cell", "program": "dft", "known_error": "In 25 pure metals the vacancy's energy was 0.3 eV from the measured one on average and up to 1.1 eV off, and five vacancies other than O's in compounds with a gap were 0.2 to 1.1 eV too low; no alloy or metallic compound was checked, and of magnetic compounds only two oxides, whose O vacancies were 0.3 and 0.9 eV too high."}, "notes": ["Only the neutral defect was calculated, though in a crystal with a gap a charged one may cost less.", "An element's sites are numbered in the order in which the structure lists them.", "The remaining notes are on the crystal's structure and ground state.", "r²SCAN can choose the wrong magnetic order, or give one to a crystal that really has none."], "caution": "The crystal's structure or ground state is in some doubt; see the notes after the results.", "values": {"formation_energy_with_its_atom_put_in_its_element_eV": null, "element_as": null, "change_of_net_moment_muB": null}, "structure": {"cell": {"a": 10.626, "b": 7.397, "c": 7.38}, "sites": [["Gd", "4a", 0, 0.0333, 0], ["Gd", "8b", 0.2247, 0.2984, 0.2572], ["Ru", "4a", 0, 0.4988, 0.5088], ["O", "4a", 0, 0.416, 0.2586], ["O", "8b", 0.1255, 0.3063, 0.9695], ["O", "8b", 0.1304, 0.3254, 0.5485], ["O", "8b", 0.1327, 0.0243, 0.2569]], "relaxed_in": "r²SCAN", "starting_structure": "a calculated one from the Materials Project"}, "ground_state": {"method": "r²SCAN", "program": "dft", "energy_above_hull_meV_per_atom": 0, "magnetic_order": "ferrimagnetic", "kind_of_order_is_decided_in_this_method": false}, "notes_on_the_results": {"notes": ["Its energy isn't settled. It changes the moments of atoms over 5.0 Å away by up to 0.5 μB, so the supercell has left the crystal's magnetic state. In a supercell of 88 atoms that repeats every 10.4 Å, the calculation gave 12.09 eV for the vacancy on Gd1, against ferromagnetic hcp Gd (space group P6_3/mmc). Relaxed again without the vacancy, the supercell stays 0.07 eV above the undistorted crystal, so the vacancy is set against the undistorted one, with only 0.05 eV taken off for that. The cell's net moment changed by −7.99 μB. A lone vacancy's energy in this crystal may be very different, so nothing here counts as a value. A learned potential (PET-OMat) gave DFT its first guess. 12 further starting structures for DFT, on three of the sites, had a new bond between two of the vacancy's anions. Those gave no clearly lower form.", "The remaining notes are on the crystal's structure and ground state.", "The crystal's relaxation began in space group Cmcm with 22 atoms in the primitive cell, and didn't keep that symmetry.", "The magnetic order is undecided, since the lowest states are too close to rank with confidence.", "Without a U, the gap in r²SCAN of a compound with moments on an open d shell can be several times too narrow.", "The ground state leaves out spin–orbit coupling, which is strong on Ru, and can change or remove the moments, and with them the order and any gap."]}, "run_times": {"this_property": ["The learned potential PET-OMat, relaxations of a supercell with a vacancy (87 atoms, 6 defect positions): 4.4 min on 16 vCPUs (Intel Xeon).", "r²SCAN relaxation in a fixed cell, 25 runs (12 k-points, spin-polarised): from 3.6 min (88 atoms, 6 steps) to 15 min (87 atoms, 21 steps) on 16 vCPUs (AMD EPYC), summing to 3.7 h.", "r²SCAN single point, 18 runs (spin-polarised): from 28 s (22 atoms, 48 k-points) to 7.6 min (87 atoms, 45 k-points) on 16 vCPUs (AMD EPYC), summing to 58 min.", "Together these used 76 vCPU-hours.", "Its runs, timed or not, include those on the perfect crystal, but not any shared ones behind its element's energy."]}}